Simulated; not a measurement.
{"formula": "BaCu2SiSe3S", "space_group": "P1", "property": "spontaneous polarisation and its reversal", "method": {"name": "r²SCAN+rVV10, with a search for a non-polar structure from which the Berry phase could be followed, at 0 K", "program": "The DFT code, with our own scripts for that search", "known_error": "The error of these figures isn't known, since our tests against measurement counted no such run."}, "notes": ["Of four far references that were found, DFT was given only the two that a learned potential, PET-OMat, chose after relaxing each itself. No value here is the potential's.", "References were sought only in the crystal's primitive cell. An antipolar order that needs a larger cell wasn't tried, and could lie far lower, even below the crystal.", "The search can miss a real ferroelectric, as in our tests it did NaNO₂, which reverses by turning its groups.", "The remaining notes are on the crystal's structure and ground state.", "r²SCAN+rVV10 puts Cu's and Ag's filled d levels too high, so such a compound's gap is typically 0.6 to 1.1 eV too narrow, and can close."], "caution": "Some of these results are doubtful; see the notes after them.", "structure": {"cell": {"a": 6.351, "b": 6.191, "c": 6.464, "alpha": 78.85, "beta": 61.42, "gamma": 59.36}, "sites": [["Ba", "1a", 0, 0, 0], ["Cu", "1a", 0.4793, 0.2939, 0.5899], ["Cu", "1a", 0.3563, 0.7607, 0.3966], ["Si", "1a", -0.0136, 0.5081, 0.516], ["Se", "1a", 0.3698, 0.4806, 0.1876], ["Se", "1a", 0.5993, 0.852, 0.513], ["Se", "1a", 0.9336, 0.1719, 0.5038], ["S", "1a", 0.0267, 0.5196, 0.8213]], "relaxed_in": "r²SCAN+rVV10", "starting_structure": "a calculated one from the Open Quantum Materials Database"}, "values": {"spontaneous_polarisation_μC_per_cm2": null, "switching_barrier_upper_bound_meV_per_atom": null, "polar_well_depth_upper_bound_meV_per_atom": null, "ideal_switching_field_upper_bound_MV_per_cm": null}, "ground_state": {"method": "r²SCAN+rVV10", "program": "dft", "energy_above_hull_meV_per_atom": 51, "magnetic_order": "none"}, "notes_on_the_results": {"notes": ["This run failed a check, so its figures are only in these notes, as calculated, and aren't given as values. The non-polar structure that was found is so distant that, without a firm path to it, it says little of the polar well.", "No polarisation or barrier is given. The reference is a non-polar structure halfway to the reversed crystal, but it has no gap, or one under 0.15 eV, in r²SCAN+rVV10 (whose gaps are usually too narrow). Each atom is taken straight to a nearby place of its kind in the reversed copy, so routes on which a group turns far, and most on which layers slide, aren't tried.", "Relaxed with its symmetry held, the reference has space group P-1, and came out 354 meV per atom above the crystal.", "With its own axes and origin, it has a = 5.304 Å, b = 6.372 Å, c = 6.755 Å, alpha = 108.21°, beta = 93.16° and gamma = 113.6°, with Ba at 1a (0, 0, 0), Cu at 2i (0.0745, 0.6161, 0.3527), Si at 1f (0.5, 0, 0.5), Se at 1b (0, 0, 0.5), Se at 2i (0.3802, 0.7416, 0.6935) and S at 1c (0, 0.5, 0).", "The reference lies so high that it says little of how firmly the crystal is polar, and no depth is given for the polar well.", "The search found only far references, which take a large shear, or a shift of over 1.2 Å for some atom or 0.56 Å as a root mean square. A real crystal may well not switch by so long a route.", "The remaining notes are on the crystal's structure and ground state.", "The crystal's relaxation moved far from the starting structure."]}, "run_times": {"this_property": ["The learned potential PET-OMat, screening of polarisation-switching paths (8 atoms, 4 paths): 28 s on 4 vCPUs (AMD EPYC).", "r²SCAN+rVV10 relaxation, 6 runs (8 atoms): from 19 s (210 k-points, 4 steps) to 2.1 min (567 k-points, 19 steps) on 16 vCPUs (Intel Xeon), summing to 5.0 min.", "r²SCAN+rVV10 single point, 2 runs (8 atoms): 26 s (512 k-points) and 72 s (567 k-points) on 16 vCPUs (Intel Xeon).", "Together these used 1.8 vCPU-hours."]}}